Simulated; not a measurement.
{"formula": "ZrTiN2", "space_group": "R-3m", "property": "relaxed structure and formation energy", "method": {"name": "r²SCAN", "program": "dft", "known_error": "On compounds other than oxides and halides in our tests, it missed measured formation enthalpies by 0.06 eV per atom and volumes by 1.6% on average. Its competing phases and elements may have used any of our builds. Put on one zero, their energies agreed within 0.13 meV per atom in nine of ten, but about one magnetic run in fifty ended in another state."}, "notes": ["A learned potential took the relaxation's first steps, and DFT finished it. No distortion of lower symmetry was looked for, except any that an order of spins or orbitals brings, so the crystal may be unstable against one.", "The hull is built from a list of measured and predicted phases of these elements, in the same method. Most of those were relaxed by a learned potential and then loosely by DFT, which in a few left the potential's cell as it was.", "In our tests the cohesive energies of 22 transition metals missed by 0.4 eV per atom on average, and a compound carries its elements' errors in proportion.", "The states at the Fermi level are averaged over about 0.1 eV.", "The formation energy is relative to ω-Zr (lower in r²SCAN than its usual form), ω-Ti (lower in r²SCAN than its usual form) and N₂ molecules.", "The relaxed crystal is itself among the listed phases, one from the Materials Project."], "caution": "Some of these results are doubtful; see the notes after them.", "structure": {"cell": {"a": 3.129, "c": 15.261}, "sites": [["Zr", "3a", 0, 0, 0], ["Ti", "3b", 0, 0, 0.5], ["N", "6c", 0, 0, 0.2445]], "relaxed_in": "r²SCAN", "before_relaxation": {"source": "a calculated one from the Materials Project", "space_group": "R-3m", "cell": {"a": 3.148, "c": 15.354}, "sites": [["Zr", "3a", 0, 0, 0], ["Ti", "3b", 0, 0, 0.5], ["N", "6c", 0, 0, 0.2437]]}}, "values": {"formation_energy_eV_per_atom": -1.888, "energy_above_hull_meV_per_atom": 60, "cohesive_energy_eV_per_atom": 6.88, "band_gap_eV": 0.0, "states_at_fermi_level_per_eV_per_atom": 0.39, "unenhanced_sommerfeld_coefficient_mJ_per_K2_per_mol_of_atoms": 0.92, "density_g_per_cm3": 6.43, "volume_Å3_per_atom": 10.79, "magnetic_order": "none", "dimensions_of_bonding": 3, "is_polar": false, "nearest_neighbours_Å": {"Ti–N": 2.16, "Zr–N": 2.26}, "neighbours": {"Zr": "6 N at 2.26 Å, 6 Ti at 3.12 Å and 6 Zr at 3.13 Å [ZrN₆ octahedron]", "Ti": "6 N at 2.16 Å, 6 Zr at 3.12 Å and 6 Ti at 3.13 Å [TiN₆ octahedron]", "N": "3 Ti at 2.16 Å and 3 Zr at 2.26 Å"}, "lowest_mixture_of_other_formulas": [{"formula": "TiN", "space_group": "Fm-3m", "share_of_atoms": 0.5, "formation_energy_eV_per_atom": -1.943, "structure_is_from": "the Materials Project"}, {"formula": "ZrN", "space_group": "P6_3/mmc", "share_of_atoms": 0.5, "formation_energy_eV_per_atom": -1.953, "structure_is_from": "our own calculations"}], "energy_above_that_mixture_meV_per_atom": 60}, "notes_on_the_results": {"notes": ["Through its 6 N, Zr shares edges with 6 Zr and 6 Ti, and corners with 6 Ti. Through its 6 N, Ti shares edges with 6 Zr and 6 Ti, and corners with 6 Zr.", "The ZrN in the mixture lies 16 meV per atom below a measured form, which is in space group Fm-3m (COD 1538058).", "Learned potentials relaxed some other structures of this formula and put them higher, and DFT didn't calculate them, so one may still be lower. The nearest is in space group P4/mmm, and is estimated to lie about 20 meV per atom higher.", "No lower state came from starting with parallel or opposed spins. The first, coarse run had moments, which died in the relaxation."]}, "run_times": {"relaxation_and_ground_state": ["The learned potential PET-MAD, first guess at the structure, which DFT may not use (4 atoms): 11 s on 4 vCPUs (AMD EPYC).", "r²SCAN single point, 8 runs: from 3 s (4 atoms, 864 k-points, light settings) to 15 s (8 atoms, 432 k-points, spin-polarised, light settings) on 4 vCPUs, summing to 63 s.", "r²SCAN relaxation, 3 runs (4 atoms): from 9 s (864 k-points, spin-polarised, 5 steps) to 20 s (5,324 k-points, 6 steps) on 4 vCPUs (Intel Xeon 6975P-C), summing to 40 s.", "r²SCAN single point with band energies (4 atoms, 1,323 k-points, bands at 522 k-points): 7 s on 4 vCPUs (Intel Xeon 6975P-C).", "Together these used 8.1 vCPU-minutes."]}}